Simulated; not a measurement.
{"title": "On ScF₃(100) at its fivefold site, one Sc atom takes 2 N₂H₄", "sort": "ligand addition", "process": "A model of a step in thermal atomic layer etching. Materials and reagents are varied systematically, so this pair needn't be a known or workable etch.", "surface": "ScF₃(100) at its fivefold site. The reacting atom is one of the top Sc atoms, chosen for its low coordination. It starts with 5 F as neighbours, of which no F is terminal.", "notation": "Each energy is that of its equation's right side less the left, so it's negative where energy is released. What isn't in square brackets is a gas.", "series": [{"series": "On fluorides and fluorinated surfaces, a metal atom takes 2 N₂H₄", "what_changes": "the surface", "here": "ScF₃(100) at its fivefold site"}, {"series": "On ScF₃(100) at its fivefold site, one Sc atom takes 2 of a neutral base", "what_changes": "the ligand", "here": "N₂H₄"}, {"series": "On ScF₃(100) at its fivefold site, one Sc atom takes one N₂H₄ after another", "what_changes": "their number", "here": 2}], "method": {"slab": "The slab was cut from the crystal, at r²SCAN+rVV10's lattice, as a stoichiometric and nonpolar one whose ending the learned potential PET-MAD chose. Both its sides were relaxed in r²SCAN+rVV10 before its lowest atoms were held. For this record DFT relaxed all but the 35 held atoms of the slab's 120 (Sc₃₀F₉₀), in a periodic cell of 12.72 by 12.72 Å at 90° (1.62 nm²) that is 32.5 Å high.", "dft": "Plane-wave PAW DFT in our DFT code, with a cutoff of 570 eV (around which the plane waves fade out), the Γ point alone, Gaussian smearing of 0.02 eV and a dipole correction. Each gas is one molecule in a box, at the same cutoff. Structures were converged on r²SCAN+rVV10's own forces, to 0.03 eV/Å unless a doubt says otherwise, by our optimiser, in which a learned potential only chooses the next point. Each energy is then a single point with a search for lower electronic states, magnetic ones included. The values in HSE06-D3(BJ), rev-vdW-DF2, RPBE and ωB97M-V are such single points on r²SCAN+rVV10's structures, and not those methods' own minima or saddles. RPBE has no dispersion term, so can put a state that dispersion binds, as it does a large adsorbed molecule, far too high.", "search": "Each changed surface was searched with the potential PET-MAD-S 1.6, learned from r²SCAN without spin, with D3(BJ) added, in 144 to 528 relaxations from random starts, short hot dynamics, ligands placed anew and hops of anions. Only forms in which every ligand is whole and bonded to the reacting atom, and no other metal atom has moved by over 1.6 Å, were counted. Those counts include a deeper search, from new starts and with more moves of anions, for the surface with 2 N₂H₄ on its Sc atom and the surface without its Sc atom and 3 F. The vacancy was also searched without the limit on moves. More starts were then made from these states' forms and their relatives' (with other ligands, or more or fewer, on this slab or a like one), and most were first relaxed and ranked with a second learned potential. Such a start led DFT to the given form of [the surface with 2 N₂H₄ on its Sc atom], [the surface without its Sc atom and 3 F] and [the surface without its Sc atom and 3 F, with its other metal atoms free to change sites]. This record's counts and times leave out that ranking, and the starts that weren't kept. Molecules' shapes and spins were searched with the learned potential OrbMol-v2. DFT relaxed the lowest one or few of each, and its own lowest is given. A lower form may exist.", "crystal": "The bulk crystal is ScF₃ in the space group Pm-3m, relaxed in r²SCAN+rVV10, with a 5×5×5 mesh of k-points."}, "known_errors": ["This sort of step hasn't been checked against measurements on surfaces.", "A search with twice the effort and another seed led DFT to a form of one of the changed surfaces over 0.1 eV lower in 11 of 46 repeated cases (by up to 1.33 eV). Those repeats were made without any deeper search. On halides, slabs with 1.5 to 2.1 times the atoms changed 12 cases' energies by 0.076 eV on average (2.1% of their mean size), and by at most 0.22. VASP, on the same structures and where it found the same total moments, changed 26 cases' energies by 0.035 eV on average (1.3% of their mean size), and by at most 0.18. A finer k-mesh changed 24 cases' energies by 0.007 eV on average (0.2% of their mean size), and by at most 0.08.", "With two or more ligands on the atom, one search alone can miss a far lower form. ", "Molecules and crystals passed our check of the changes between like cases, against measured or tabulated enthalpies, which include the vibrations that these energies lack. r²SCAN+rVV10's mean errors, with their shares of the enthalpies' mean size, were 0.17 eV (5%) for 19 sublimations of halides, 0.10 eV (9%) for 13 gaseous dimers and adducts, 0.31 eV (33%) for 9 gas reactions that each exchange two to four F for Cl (half of it from InF₃ alone) and 0.33 eV (35%) for 4 reactions that form gaseous acetylacetonates. In the first two groups its values mostly lie above the enthalpies. On r²SCAN+rVV10's structures the four shares were 4, 8, 50 and 52% in HSE06-D3(BJ); 11, 10, 39 and 46% in rev-vdW-DF2; 43, 42, 41 and 53% in RPBE; 4, 5, 35 and 24% in ωB97M-V.", "Energies are electronic ones, extrapolated to no smearing, with no zero-point, thermal or entropy terms and no spin–orbit coupling. They hold for this slab and coverage, and the slab's size wasn't varied for this case.", "These are differences between minima. No barrier was calculated, nor any decomposition of the ligands, and each gas is the one written molecule, though some would condense or form larger ones."], "doubts": ["Some of these results are doubtful; see the notes after them."], "values": [{"quantity": "energy to take up the last ligand", "definition": "[the surface with 1 N₂H₄ on its Sc atom] + N₂H₄ → [the surface with 2 N₂H₄ on its Sc atom]", "eV": {"r²SCAN+rVV10": -1.34, "HSE06-D3(BJ)": -1.08, "rev-vdW-DF2": -1.06, "RPBE": -0.04, "ωB97M-V": -1.29}, "agreement": "The 4 methods with dispersion agree on the sign, and span 0.28 eV, or 21% of r²SCAN+rVV10's value. RPBE, without dispersion, has the same sign as r²SCAN+rVV10."}, {"quantity": "energy for the atom to leave with its ligands", "definition": "[the surface with 2 N₂H₄ on its Sc atom] → [the surface without its Sc atom and 3 F] + ScF₃(N₂H₄)₂", "eV": {"r²SCAN+rVV10": 5.71, "HSE06-D3(BJ)": 5.94, "rev-vdW-DF2": 5.21, "RPBE": 3.76, "ωB97M-V": 5.75}, "agreement": "The 4 methods with dispersion agree on the sign, and span 0.73 eV, or 13% of r²SCAN+rVV10's value. RPBE, without dispersion, has the same sign as r²SCAN+rVV10."}, {"quantity": "energy for the atom to leave as its plain halide", "definition": "[the starting surface] → [the surface without its Sc atom and 3 F] + ScF₃", "eV": {"r²SCAN+rVV10": 5.04, "HSE06-D3(BJ)": 5.53, "rev-vdW-DF2": 4.78, "RPBE": 4.57, "ωB97M-V": 5.09}, "agreement": "The 4 methods with dispersion agree on the sign, and span 0.75 eV, or 15% of r²SCAN+rVV10's value. RPBE, without dispersion, has the same sign as r²SCAN+rVV10."}, {"quantity": "energy of the whole removal from this site", "definition": "[the starting surface] + 2 N₂H₄ → [the surface without its Sc atom and 3 F] + ScF₃(N₂H₄)₂", "eV": {"r²SCAN+rVV10": 2.3, "HSE06-D3(BJ)": 2.92, "rev-vdW-DF2": 2.27, "RPBE": 2.61, "ωB97M-V": 2.42}, "agreement": "The 4 methods with dispersion agree on the sign, and span 0.65 eV, or 28% of r²SCAN+rVV10's value. RPBE, without dispersion, has the same sign as r²SCAN+rVV10."}, {"quantity": "energy of the vacancy's healing", "definition": "[the surface without its Sc atom and 3 F] → [the surface without its Sc atom and 3 F, with its other metal atoms free to change sites]", "eV": {"r²SCAN+rVV10": -0.47, "HSE06-D3(BJ)": -0.46, "rev-vdW-DF2": -0.44, "ωB97M-V": -0.5}}, {"quantity": "energy of the whole removal from the bulk crystal", "definition": "[one Sc atom's share of the bulk crystal] + 2 N₂H₄ → ScF₃(N₂H₄)₂", "eV": {"r²SCAN+rVV10": 1.02, "HSE06-D3(BJ)": 1.09, "rev-vdW-DF2": 0.76, "RPBE": 0.52, "ωB97M-V": 1.11}, "agreement": "The 4 methods with dispersion agree on the sign, and span 0.35 eV, or 34% of r²SCAN+rVV10's value. RPBE, without dispersion, has the same sign as r²SCAN+rVV10."}], "notes": ["In the search for the surface with 2 N₂H₄ on its Sc atom, the learned potential met a form 0.66 eV below the given one, in which a ligand was no longer bonded to the reacting atom, and which DFT didn't calculate. That form was passed over, so the state may be metastable.", "With 2 N₂H₄, 1 of the surface's own F has gone to a new site, and that state's energy includes this, on which the methods can differ much.", "The energies of leaving and removal are to the vacancy at the atom's own site. Adding the energy of healing gives them once its neighbours have moved. The healed form includes a wider rearrangement of the slab."], "states": {"about": "All of these are r²SCAN+rVV10's, unless a key names another method. An atom's number is its place in the cell, and a bonded neighbour is any atom within about 1.3 times the sum of the covalent radii. A slab's gap and edges are those of the whole thin slab at its k-points, surface states and underside included, so they aren't the material's own. Where a molecule has no bound empty level, its LUMO is a state of its box. The dipole is the whole cell's, and is positive where its positive end is on top. Numbers differ from state to state. Positions are those of the reacting atom, its ligands and their bonded neighbours, or of the atoms around a vacancy, with the vacuum along +z.", "each": [{"state": "the starting surface", "formula": "Sc₃₀F₉₀", "bonded_neighbours_Å": {"Sc23": "F70 1.92, F97 1.98, F98 1.99, F99 1.99, F92 1.99"}, "bonds_that_tie_it_to_the_surface_Å": {"Sc23": [1.92, 1.98, 1.99, 1.99, 1.99]}, "bader_charges_e": {"Sc23": 2.27}, "gap_eV": {"r²SCAN+rVV10": 5.96, "HSE06-D3(BJ)": 7.66}, "band_edges_from_the_vacuum_eV": {"r²SCAN+rVV10": {"highest_filled": -10.08, "lowest_empty": -4.12}, "HSE06-D3(BJ)": {"highest_filled": -11.18, "lowest_empty": -3.52}}, "dipole_e_Å": 0.01, "positions_Å": "Sc23 8.91 1.27 15.91; F70 8.82 1.41 13.99; F92 10.78 0.63 16.08; F97 9.55 3.12 16.28; F98 7.06 1.87 16.30; F99 8.31 -0.61 16.11"}, {"state": "the surface with 1 N₂H₄ on its Sc atom", "formula": "Sc₃₀N₂H₄F₉₀", "other_starts_relaxed_by_dft_lie_higher_by_eV": [0.18, 0.21, 0.21], "bonded_neighbours_Å": {"Sc23": "F70 2.02, F97 2.05, F98 2.05, F99 2.05, F92 2.06, N121 2.24, N122 2.24"}, "bonds_that_tie_it_to_the_surface_Å": {"Sc23": [2.02, 2.05, 2.05, 2.05, 2.06]}, "ligands'_bonds_to_metal_atoms_Å": ["N₂H₄: N121–Sc23 2.24, N122–Sc23 2.24"], "rise_from_its_starting_place_Å": 0.06, "bader_charges_e": {"Sc23": 2.22, "N121": -0.81, "sum over the ligands": 0.21}, "gap_eV": {"r²SCAN+rVV10": 4.21, "HSE06-D3(BJ)": 5.63}, "dipole_e_Å": 0.86}, {"state": "the surface with 2 N₂H₄ on its Sc atom", "formula": "Sc₃₀N₄H₈F₉₀", "other_starts_relaxed_by_dft_lie_higher_by_eV": [0.14, 0.26, 0.7, 0.87], "bonded_neighbours_Å": {"Sc23": "F92 1.96, F70 1.98, F97 2.00, F99 2.02, N127 2.28, N121 2.35"}, "bonds_that_tie_it_to_the_surface_Å": {"Sc23": [1.96, 1.98, 2.0, 2.02]}, "ligands'_bonds_to_metal_atoms_Å": ["N₂H₄: N121–Sc23 2.35, N122–Sc26 2.33", "N₂H₄: N127–Sc23 2.28"], "rise_from_its_starting_place_Å": -0.08, "bader_charges_e": {"Sc23": 2.22, "N121": -0.81, "N127": -0.84, "sum over the ligands": 0.23}, "gap_eV": {"r²SCAN+rVV10": 4.58, "HSE06-D3(BJ)": 6.09}, "band_edges_from_the_vacuum_eV": {"r²SCAN+rVV10": {"highest_filled": -7.49, "lowest_empty": -2.91}, "HSE06-D3(BJ)": {"highest_filled": -8.34, "lowest_empty": -2.25}}, "dipole_e_Å": 1.1, "positions_Å": "Sc23 9.11 1.17 15.83; Sc26 4.53 2.87 15.94; F70 8.59 1.53 13.96; F92 11.00 0.75 15.57; F97 9.45 3.12 16.10; F99 8.65 -0.78 15.53; N121 6.89 0.91 16.57; N122 6.04 1.80 17.35; H123 6.96 0.03 17.10; H124 6.37 0.66 15.73; H125 5.44 1.18 17.90; H126 6.68 2.27 17.99; N127 9.44 0.93 18.07; N128 8.80 2.03 18.77; H129 8.96 0.07 18.36; H130 10.43 0.82 18.31; H131 8.99 1.94 19.77; H132 9.27 2.89 18.48"}, {"state": "N₂H₄", "formula": "N₂H₄", "other_starts_relaxed_by_dft_lie_higher_by_eV": [0.12], "bader_charges_e": {"N1": -0.69}}, {"state": "the surface without its Sc atom and 3 F", "formula": "Sc₂₉F₈₇", "other_starts_relaxed_by_dft_lie_higher_by_eV": [0.4, 0.5, 0.62, 0.79], "bonded_neighbours_Å": {"Sc13": "F39 1.91, F69 2.00, F68 2.00, F70 2.00, F61 2.01", "Sc25": "F100 1.99, F109 2.03, F77 2.04, F90 2.04, F99 2.08, F101 2.21", "Sc23": "F97 2.00, F108 2.01, F95 2.02, F71 2.03, F92 2.11, F96 2.16", "Sc24": "F74 1.98, F98 2.00, F94 2.00, F108 2.13, F97 2.13, F99 2.14", "Sc28": "F86 2.00, F105 2.01, F106 2.03, F89 2.04, F109 2.11, F100 2.14", "F95": "Sc23 2.02, Sc22 2.11", "F90": "Sc25 2.04, Sc29 2.09"}, "gap_eV": {"r²SCAN+rVV10": 5.6, "HSE06-D3(BJ)": 7.32}, "dipole_e_Å": 0.18, "positions_Å": "Sc13 8.92 1.25 11.89; Sc23 7.74 -3.77 15.88; Sc24 6.18 -6.68 15.83; Sc25 3.96 2.60 15.89; Sc28 1.01 4.07 15.81; F90 2.55 1.25 15.30; F95 9.05 -5.18 15.27"}, {"state": "ScF₃(N₂H₄)₂", "formula": "ScN₄H₈F₃", "other_starts_relaxed_by_dft_lie_higher_by_eV": [0.03], "bonded_neighbours_Å": {"Sc1": "F2 1.88, F4 1.89, F3 1.89, N5 2.33, N11 2.33"}, "bader_charges_e": {"Sc1": 2.13, "F2": -0.76, "F3": -0.76, "F4": -0.76, "N5": -0.77, "N11": -0.77}, "homo_lumo_gap_eV": {"r²SCAN+rVV10": 6.07, "HSE06-D3(BJ)": 6.85}, "positions_Å": "Sc1 8.87 8.41 8.60; F2 9.68 7.34 7.28; F3 7.00 8.25 8.85; F4 9.98 9.58 9.59; N5 8.34 9.98 6.95; N6 7.07 10.61 7.21; H7 8.35 9.46 6.07; H8 9.04 10.70 6.90; H9 6.62 10.85 6.34; H10 6.50 9.92 7.69; N11 9.42 6.81 10.21; N12 9.76 7.42 11.47; H13 10.18 6.27 9.81; H14 8.65 6.18 10.38; H15 10.45 6.86 11.95; H16 10.17 8.32 11.24"}, {"state": "ScF₃", "formula": "ScF₃", "bonded_neighbours_Å": {"Sc1": "F3 1.84, F4 1.84, F2 1.84"}, "bader_charges_e": {"Sc1": 2.16, "F4": -0.72}}, {"state": "the surface without its Sc atom and 3 F, with its other metal atoms free to change sites", "formula": "Sc₂₉F₈₇", "other_starts_relaxed_by_dft_lie_higher_by_eV": [0.77, 0.79, 0.99, 1.0, 1.0, 1.1, 1.26], "bonded_neighbours_Å": {"Sc29": "F69 1.92, F96 1.96, F97 2.02, F91 2.02, F95 2.12", "F95": "Sc22 2.11, Sc29 2.12", "F69": "Sc29 1.92, Sc13 2.10", "F97": "Sc29 2.02, Sc23 2.17", "F96": "Sc29 1.96, Sc25 2.12", "F91": "Sc29 2.02, Sc26 2.12", "Sc26": "F81 1.95, F103 2.03, F104 2.04, F98 2.08, F109 2.09, F91 2.12", "Sc21": "F63 1.96, F105 2.04, F93 2.07, F107 2.10, F108 2.10, F92 2.10"}, "gap_eV": {"r²SCAN+rVV10": 5.53, "HSE06-D3(BJ)": 7.13}, "dipole_e_Å": 1.14}]}, "notes_on_the_results": {"doubts": ["In the surface without its Sc atom and 3 F, 3 atoms that lay over 6 Å from the site have moved by over 0.9 Å, so its energy includes a wider rearrangement, and may depend on the cell.", "Against the bulk crystal the vacancy costs 1.28 eV in r²SCAN+rVV10 but 1.83 in HSE06-D3(BJ), so its form may be peculiar to the former."]}, "run_times": ["r²SCAN+rVV10 relaxation in our DFT code, with the learned potential PET-MAD choosing the steps, 24 runs (116 to 132 atoms): 44 to 331 s each on 16 vCPUs (AMD EPYC, AMD EPYC 9755, Intel Xeon).", "r²SCAN+rVV10 single point in our DFT code, with a search for lower electronic states, 24 runs (116 to 132 atoms): 87 to 380 s each on 16 vCPUs (AMD EPYC, AMD EPYC 9755, Intel Xeon).", "search for low forms with the learned potential PET-MAD and D3(BJ), 5 runs (116 to 132 atoms): 873 to 5,971 s each on 16 vCPUs (AMD EPYC, Intel Xeon).", "search for low forms with the learned potential PET-MAD and D3(BJ), 3 runs (116 to 120 atoms): 1,536 to 3,007 s each on 32 vCPUs (AMD EPYC).", "rev-vdW-DF2 single point in our DFT code, with a search for lower electronic states, 5 runs (116 to 132 atoms): 55 to 172 s each on 16 vCPUs (AMD EPYC, AMD EPYC 9755, Intel Xeon).", "RPBE single point in our DFT code, with a search for lower electronic states, 5 runs (116 to 132 atoms): 38 to 116 s each on 16 vCPUs (AMD EPYC, AMD EPYC 9755, Intel Xeon).", "HSE06-D3(BJ) single point in our DFT code, with a search for lower electronic states, 4 runs (116 to 132 atoms): 18 to 24 s each on one H100.", "ωB97M-V single point in our DFT code, with a search for lower electronic states (120 atoms): 54 s on one H200.", "HSE06-D3(BJ) single point in our DFT code, with a search for lower electronic states (126 atoms): 785 s on 16 vCPUs (AMD EPYC 9755).", "a run of our DFT code that needed more memory (126 atoms): 1,562 s on 16 vCPUs (Intel Xeon).", "ωB97M-V single point in our DFT code, with a search for lower electronic states, 4 runs (116 to 132 atoms): 52 to 67 s each on one H100.", "search for a molecule's low forms with the learned potential OrbMol-v2, 3 runs (4 to 16 atoms): 13 to 83 s each on 8 vCPUs (AMD EPYC).", "r²SCAN+rVV10 relaxation of a molecule in our DFT code, with the learned potential OrbMol-v2 choosing the steps, 5 runs (4 to 16 atoms): 16 to 118 s each on 16 vCPUs (AMD EPYC, Intel Xeon).", "r²SCAN+rVV10 single point of a molecule in our DFT code, with a search for lower electronic states, 3 runs (4 to 6 atoms): 27 to 37 s each on 8 vCPUs (AMD EPYC).", "rev-vdW-DF2 single point of a molecule in our DFT code, with a search for lower electronic states, 2 runs (4 to 6 atoms): 20 to 45 s each on 8 vCPUs (AMD EPYC).", "RPBE single point of a molecule in our DFT code, with a search for lower electronic states, 2 runs (4 to 6 atoms): 9 to 24 s each on 8 vCPUs (AMD EPYC).", "HSE06-D3(BJ) single point of a molecule in our DFT code, with a search for lower electronic states, 2 runs (4 to 6 atoms): 21 to 24 s each on 8 vCPUs (AMD EPYC).", "ωB97M-V single point of a molecule in our DFT code, with a search for lower electronic states, 2 runs (4 to 6 atoms): 60 to 74 s each on 8 vCPUs (AMD EPYC).", "r²SCAN+rVV10 single point of a molecule in our DFT code, with a search for lower electronic states, 2 runs (16 atoms): 61 to 157 s each on 16 vCPUs (AMD EPYC, Intel Xeon).", "rev-vdW-DF2 single point of a molecule in our DFT code, with a search for lower electronic states (16 atoms): 43 s on 16 vCPUs (AMD EPYC 9755).", "RPBE single point of a molecule in our DFT code, with a search for lower electronic states (16 atoms): 97 s on 16 vCPUs (Intel Xeon).", "HSE06-D3(BJ) single point of a molecule in our DFT code, with a search for lower electronic states (16 atoms): 65 s on 16 vCPUs (Intel Xeon).", "ωB97M-V single point of a molecule in our DFT code, with a search for lower electronic states (16 atoms): 164 s on 16 vCPUs (Intel Xeon).", "r²SCAN+rVV10 single point of the bulk crystal in our DFT code, with a search for lower electronic states (4 atoms): 5 s on 16 vCPUs (AMD EPYC).", "rev-vdW-DF2 single point of the bulk crystal in our DFT code, with a search for lower electronic states (4 atoms): 4 s on 16 vCPUs (AMD EPYC).", "RPBE single point of the bulk crystal in our DFT code, with a search for lower electronic states (4 atoms): 5 s on 16 vCPUs (AMD EPYC).", "HSE06-D3(BJ) single point of the bulk crystal in our DFT code, with a search for lower electronic states (4 atoms): 13 s on one H200.", "ωB97M-V single point of the bulk crystal in our DFT code, with a search for lower electronic states (4 atoms): 16 s on one H200."]}